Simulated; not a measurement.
{"formula": "YNi2Cu10", "space_group": "Fmmm", "property": "electric field gradients and quadrupole couplings", "method": {"name": "r²SCAN", "program": "our DFT code", "known_error": "In our tests on 74 crystals, 83 quadrupole couplings of various elements lay typically 10% from the measured ones, and within 25% four times in five, though small ones can be far off."}, "notes": ["The gradients are for atoms at rest. Vzz is the tensor's principal value of largest size. A coupling is the size of eQVzz/h, for the isotope's tabulated quadrupole moment Q (Stone, IAEA, INDC(NDS)-0833, 2021). A site's number counts its element's sites in the structure's order.", "The gradient at Ni is less sure than the known error says. In our repeats of gradients over 0.3 × 10²¹ V/m² that passed our other checks, our DFT code's and VASP's sizes differed by over a quarter at 17 of 48 sites of Ni and 12 of 44 of Ir, against 4% of all others."], "caution": "Some of these results are doubtful; see the notes after them.", "structure": {"cell": {"a": 4.764, "b": 11.693, "c": 11.831}, "sites": [["Y", "4a", 0, 0, 0], ["Ni", "8e", 0.25, 0.25, 0], ["Cu", "8d", 0.25, 0, 0.25], ["Cu", "16m", 0, 0.1123, 0.3889], ["Cu", "16m", 0, 0.1792, 0.1749]], "relaxed_in": "r²SCAN", "starting_structure": "a calculated one from the Alexandria database"}, "values": {"sites": {"Y": {"Vzz_1e21_V_per_m2": -1.45, "asymmetry": 0.19}, "Ni": {"Vzz_1e21_V_per_m2": -2.65, "asymmetry": 0.94, "isotope": "61Ni", "quadrupole_coupling_size_MHz": 10.4, "highest_NQR_line_MHz": 5.9}, "Cu1": {"Vzz_1e21_V_per_m2": -3.58, "asymmetry": 0.76, "Vzz_axis": "at 26° to its shortest bond (to Cu)", "isotope": "63Cu", "quadrupole_coupling_size_MHz": 19.0, "highest_NQR_line_MHz": 10.4}, "Cu2": {"Vzz_1e21_V_per_m2": -4.01, "asymmetry": 0.07, "Vzz_axis": "at 30° to its shortest bond (to Ni)", "isotope": "63Cu", "quadrupole_coupling_size_MHz": 21.3, "highest_NQR_line_MHz": 10.7}, "Cu3": {"Vzz_1e21_V_per_m2": 2.75, "asymmetry": 0.76, "Vzz_axis": "towards a neighbouring Cu", "isotope": "63Cu", "quadrupole_coupling_size_MHz": 14.6, "highest_NQR_line_MHz": 7.99}}}, "ground_state": {"method": "r²SCAN", "program": "our DFT code", "energy_above_hull_meV_per_atom": 27, "magnetic_order": "none"}, "notes_on_the_results": {"notes": ["By Löwdin's projections, Cu1's d orbitals hold 9.78 electrons, and dxy + dx²−y² − (dxz + dyz)/2 − dz² is +0.01, with z along the axis of Vzz; Cu2's d orbitals hold 9.76 electrons, and dxy + dx²−y² − (dxz + dyz)/2 − dz² is +0.02, with z along the axis of Vzz; Cu3's d orbitals hold 9.79 electrons, and dxy + dx²−y² − (dxz + dyz)/2 − dz² is 0.00, with z along the axis of Vzz. These counts move charge from anions to cations, so they compare only between sites with like neighbours, and to about 0.03 electron. A positive imbalance makes Vzz more positive, but uneven p orbitals, which aren't counted, often outweigh it.", "At Y and Ni, a coarser mesh of k-points may change the gradient by up to a quarter, or by 0.04 × 10²¹ V/m² where it is small.", "Where the asymmetry is near 1, Vzz's sign and axis say little."]}, "run_times": {"this_property": ["Our DFT code, r²SCAN single point with electric field gradients, 2 runs (13 atoms): 18 s (648 k-points) and 20 s (1,215 k-points) on 16 vCPUs (AMD EPYC).", "Our DFT code, r²SCAN single point (13 atoms, 648 k-points): 22 s on 16 vCPUs (AMD EPYC).", "Together these used 16 vCPU-minutes."]}}